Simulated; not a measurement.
{"formula": "Ba2ZrSeS3", "space_group": "Immm", "property": "Bader charges", "method": {"name": "r²SCAN+rVV10, with Bader's analysis of the density", "program": "our DFT code", "known_error": "In our tests on over 100 crystals, our DFT code's and VASP's mean charges of an element differed by 0.01 e in the median, and by about 0.3 e at most, in perchlorates, where our DFT code's match a calculation with all the electrons."}, "notes": ["Sites are numbered by element in the order of the structure's list, and are given only where an element's atoms differ by 0.05 e or more.", "A Bader charge is not an oxidation state: in a salt it's usually smaller, and in an alloy it also counts how the atoms share the space.", "Our own script averages the atoms' charges, and gives any maximum of the density on a bond between two like atoms of a non-metal or metalloid to those atoms."], "caution": "The crystal's structure or ground state is in some doubt; see the notes after the results.", "values": {"mean_charges_e": {"Ba": 1.52, "Zr": 2.16, "Se": -1.22, "S": -1.33}, "charges_of_unlike_sites_e": {"S1": -1.27, "S2": -1.35}, "mean_basin_volumes_Å3": {"Ba": 28.5, "Zr": 12.1, "Se": 29.6, "S": 34.4}}, "structure": {"cell": {"a": 4.966, "b": 5.158, "c": 15.77}, "sites": [["Ba", "4i", 0, 0, 0.3566], ["Zr", "2a", 0, 0, 0], ["Se", "2d", 0.5, 0, 0.5], ["S", "2b", 0, 0.5, 0.5], ["S", "4i", 0, 0, 0.1635]], "relaxed_in": "r²SCAN+rVV10", "starting_structure": "a calculated one from the Alexandria database"}, "ground_state": {"method": "r²SCAN+rVV10", "program": "our DFT code", "energy_above_hull_meV_per_atom": 77, "magnetic_order": "none"}, "notes_on_the_results": {"notes": ["The remaining notes are on the crystal's structure and ground state.", "At its size, the gap in r²SCAN+rVV10 is typically 20 to 40% too narrow, by our tests, and can be under half the real one."]}, "run_times": {"this_property": ["Our DFT code, r²SCAN+rVV10 single point with Bader charges (7 atoms, 192 k-points): 21 s on 4 vCPUs (AMD EPYC)."]}}